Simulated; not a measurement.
{"formula": "GaTaO4", "space_group": "C2/m", "property": "infrared spectrum", "method": {"name": "r²SCAN, from the harmonic vibrations at Γ and the Born charges", "program": "dft", "known_error": "In our tests of r²SCAN on 200 measured infrared and Raman lines of 41 crystals, half of the frequencies were within 1.6% and nine in ten within 7%, soft ones worst, but no intensity was compared with a measurement."}, "notes": ["By symmetry, the optical modes are 12Ag + 6Bg, seen in Raman spectra alone; and 5Au + 10Bu, seen in infrared spectra alone.", "Only a few kinds of bond are examined in naming a mode's motion, so it may also stretch others.", "The lines are at their harmonic, transverse frequencies. Stability away from Γ wasn't calculated. Intensities are areas, averaged over directions and for a mole of the formula as it's written. A relative one has the largest as 100, and is null where symmetry forbids the line. Brackets give the direction of the field that is absorbed. Only the main shares of the kinetic energy are given.", "The values leave out spin–orbit coupling.", "The remaining notes are on the crystal's structure and ground state.", "In a wide-gap oxide of Ti, V, Nb, Ta, Mo or W, the gap in r²SCAN is typically 0 to 15% below the measured edge of absorption, by our tests."], "caution": "The crystal's structure or ground state is in some doubt; see the notes after the results.", "values": {"infrared_active_lines": 15, "strongest_line_cm-1": 513, "its_intensity_km_per_mol": 1069, "total_intensity_km_per_mol": 6114, "highest_polar_longitudinal_frequency_cm-1": 1029, "lines": [{"frequency_cm-1": 100, "symmetry": "Ag", "relative_intensity": null, "raman_active": true, "kinetic_energy": "Ta 60%, Ga 30%"}, {"frequency_cm-1": 106, "symmetry": "Bg", "relative_intensity": null, "raman_active": true, "kinetic_energy": "Ta 69%, Ga 26%"}, {"frequency_cm-1": 120, "symmetry": "Ag", "relative_intensity": null, "raman_active": true, "kinetic_energy": "Ta 60%, O 22%, Ga 18%"}, {"frequency_cm-1": 134, "symmetry": "Au (∥ b)", "relative_intensity": 0, "raman_active": false, "kinetic_energy": "Ga 58%, Ta 33%"}, {"frequency_cm-1": 134, "symmetry": "Bg", "relative_intensity": null, "raman_active": true, "kinetic_energy": "Ga 64%, Ta 25%"}, {"frequency_cm-1": 159, "symmetry": "Ag", "relative_intensity": null, "raman_active": true, "kinetic_energy": "O 48%, Ta 27%, Ga 25%"}, {"frequency_cm-1": 204, "symmetry": "Bu (⊥ b)", "relative_intensity": 9, "raman_active": false, "kinetic_energy": "Ga 45%, O 40%, Ta 16%"}, {"frequency_cm-1": 225, "symmetry": "Bu (⊥ b)", "relative_intensity": 33, "raman_active": false, "kinetic_energy": "O 59%, Ga 38%"}, {"frequency_cm-1": 257, "symmetry": "Bg", "relative_intensity": null, "raman_active": true, "kinetic_energy": "O 92%"}, {"frequency_cm-1": 260, "symmetry": "Au (∥ b)", "relative_intensity": 20, "raman_active": false, "kinetic_energy": "O 93%"}, {"frequency_cm-1": 269, "symmetry": "Bg", "relative_intensity": null, "raman_active": true, "kinetic_energy": "O 100%"}, {"frequency_cm-1": 273, "symmetry": "Bu (⊥ b)", "relative_intensity": 14, "raman_active": false, "kinetic_energy": "O 64%, Ga 22%"}, {"frequency_cm-1": 274, "symmetry": "Ag", "relative_intensity": null, "raman_active": true, "kinetic_energy": "O 58%, Ga 31%"}, {"frequency_cm-1": 282, "symmetry": "Ag", "relative_intensity": null, "raman_active": true, "kinetic_energy": "O 69%, Ga 25%"}, {"frequency_cm-1": 286, "symmetry": "Au (∥ b)", "relative_intensity": 39, "raman_active": false, "kinetic_energy": "O 87%"}, {"frequency_cm-1": 306, "symmetry": "Bu (⊥ b)", "relative_intensity": 5, "raman_active": false, "kinetic_energy": "O 45%, Ga 32%, Ta 24%"}, {"frequency_cm-1": 318, "symmetry": "Ag", "relative_intensity": null, "raman_active": true, "kinetic_energy": "Ga 50%, O 41%"}, {"frequency_cm-1": 330, "symmetry": "Bu (⊥ b)", "relative_intensity": 16, "raman_active": false, "kinetic_energy": "O 91%"}, {"frequency_cm-1": 378, "symmetry": "Ag", "relative_intensity": null, "raman_active": true, "kinetic_energy": "O 74%, Ga 16%"}, {"frequency_cm-1": 395, "symmetry": "Bu (⊥ b)", "relative_intensity": 53, "raman_active": false, "kinetic_energy": "O 82%"}, {"frequency_cm-1": 413, "symmetry": "Ag", "relative_intensity": null, "raman_active": true, "kinetic_energy": "O 94%"}, {"frequency_cm-1": 475, "symmetry": "Bu (⊥ b)", "relative_intensity": 46, "raman_active": false, "kinetic_energy": "O 91%", "motion": "stretches Ga–O"}, {"frequency_cm-1": 492, "symmetry": "Ag", "relative_intensity": null, "raman_active": true, "kinetic_energy": "O 97%"}, {"frequency_cm-1": 513, "symmetry": "Au (∥ b)", "relative_intensity": 100, "raman_active": false, "kinetic_energy": "O 95%", "motion": "stretches Ga–O"}, {"frequency_cm-1": 515, "symmetry": "Bg", "relative_intensity": null, "raman_active": true, "kinetic_energy": "O 95%", "motion": "stretches Ga–O"}, {"frequency_cm-1": 543, "symmetry": "Ag", "relative_intensity": null, "raman_active": true, "kinetic_energy": "O 94%", "motion": "stretches Ta–O"}, {"frequency_cm-1": 553, "symmetry": "Bu (⊥ b)", "relative_intensity": 75, "raman_active": false, "kinetic_energy": "O 95%", "motion": "stretches Ta–O"}, {"frequency_cm-1": 678, "symmetry": "Au (∥ b)", "relative_intensity": 56, "raman_active": false, "kinetic_energy": "O 97%", "motion": "stretches Ta–O"}, {"frequency_cm-1": 715, "symmetry": "Bu (⊥ b)", "relative_intensity": 31, "raman_active": false, "kinetic_energy": "O 97%", "motion": "stretches Ta–O and Ga–O"}, {"frequency_cm-1": 731, "symmetry": "Bg", "relative_intensity": null, "raman_active": true, "kinetic_energy": "O 98%", "motion": "stretches Ta–O"}, {"frequency_cm-1": 788, "symmetry": "Ag", "relative_intensity": null, "raman_active": true, "kinetic_energy": "O 97%", "motion": "stretches Ta–O and Ga–O"}, {"frequency_cm-1": 940, "symmetry": "Ag", "relative_intensity": null, "raman_active": true, "kinetic_energy": "O 96%", "motion": "stretches Ta–O and Ga–O"}, {"frequency_cm-1": 942, "symmetry": "Bu (⊥ b)", "relative_intensity": 75, "raman_active": false, "kinetic_energy": "O 96%", "motion": "stretches Ta–O and Ga–O"}]}, "structure": {"cell": {"a": 12.487, "b": 3.753, "c": 6.683, "beta": 106.94}, "sites": [["Ga", "4i", 0.0938, 0, 0.1951], ["Ta", "4i", 0.1911, 0, 0.769], ["O", "4i", 0.0647, 0, 0.8818], ["O", "4i", 0.1259, 0, 0.4925], ["O", "4i", 0.2722, 0, 0.1543], ["O", "4i", 0.3556, 0, 0.7932]], "relaxed_in": "r²SCAN", "starting_structure": "a calculated one from the Alexandria database"}, "ground_state": {"method": "r²SCAN", "program": "dft", "energy_above_hull_meV_per_atom": 58, "magnetic_order": "none"}, "notes_on_the_results": {"notes": ["The Born charges, as means over directions and each element's atoms, are 3.69 for Ga, 5.50 for Ta and −2.30 for O. A line's dipole needn't follow from the mean Born charges, since their principal values run from −4.78 to −0.98 for O.", "The remaining notes are on the crystal's structure and ground state.", "The crystal lies 58 meV per atom above another structure of this formula, one built by analogy with a form of InTaO₄, in space group P2/c."]}, "run_times": {"this_property": ["r²SCAN DFPT Γ-point phonons, permittivity and Born charges with their ground state (12 atoms, 72 k-points, further k-points of its own for the field's response): 30 s on 16 vCPUs (AMD EPYC)."]}}